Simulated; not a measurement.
{"formula": "MgMnGa2O6", "space_group": "R3", "property": "surface energy and band edges", "of": {"face": "(0 1 -1 2)", "terminations": ["O, with O at 0.16 Å and 2 Ga at 0.41 Å beneath it as cut", "2 O, with Mg at 0.34 Å beneath it as cut"]}, "method": {"name": "r²SCAN+U (U = 1.7 eV on Mn) on a slab", "program": "dft"}, "notes": ["The cut breaks 7.5 Ga–O (1.92 Å), 3.8 Mg–O (2.00 Å) and 3.8 Mn–O (1.91 Å) bonds per nm², for the two new faces together.", "The slab's two sides differ, so its energy and stress are their means, and any pair of numbers is in the order of the terminations.", "With a U, the d or f electrons at a face may have several states, and no other was sought.", "The slab is bare and stoichiometric. A learned potential (PET-OMat) chose its cut.", "The remaining notes are on the crystal's structure and ground state.", "In our tests on oxides, the gap in r²SCAN with a U missed measured ones by 0.5 eV on average, and was about as often too wide as too narrow.", "r²SCAN+U can choose the wrong magnetic order, or give one to a crystal that really has none."], "caution": "Some of these results are doubtful; see the notes after them.", "structure": {"cell": {"a": 4.978, "c": 13.484}, "sites": [["Mg", "3a", 0, 0, 0], ["Mn", "3a", 0, 0, 0.4882], ["Ga", "3a", 0, 0, 0.2841], ["Ga", "3a", 0, 0, 0.7919], ["O", "9b", 0.0125, 0.7137, 0.3967], ["O", "9b", 0.0241, 0.3459, 0.5581]], "relaxed_in": "r²SCAN+U (U = 1.7 eV on Mn)", "starting_structure": "a calculated one from the Alexandria database", "slab": {"atoms": 100, "thickness_A": 18.2, "surface_cell": {"a": 5.33, "b": 9.96, "gamma": 90.0}}}, "values": {"mean_surface_energy_J_per_m2": null, "ionisation_energy_eV": null, "electron_affinity_eV": null}, "ground_state": {"method": "r²SCAN+U", "program": "dft", "energy_above_hull_meV_per_atom": 26, "magnetic_order": "antiferromagnetic"}, "notes_on_the_results": {"notes": ["As cut, the slab has an electric field inside, from a polar cut or from charge that passes between its sides, and it wasn't relaxed. Another termination of this face needn't have one. Such a field tilts a slab's levels, and makes its energy depend on its thickness. So its figures are unreliable, and none is given as a value."], "on_the_method": {"known_error": "None applies, since it gives no value."}}, "run_times": {"this_property": ["The learned potential PET-OMat, first guess at the structure, which DFT may not use (20 atoms): 10 s on 4 vCPUs (AMD EPYC).", "The learned potential PET-OMat, screening and relaxations of candidate slabs, 8 runs: from 14 s (at most 96 atoms) to 4.4 min (at most 200 atoms, 6 faces) on 16 vCPUs, summing to 16 min.", "r²SCAN+U single point, 31 runs (spin-polarised): from 11 s (20 atoms, 90 k-points) to 43 min (100 atoms, 77 k-points, cell with vacuum) on 16 vCPUs, summing to 2.9 h.", "r²SCAN+U relaxation in a fixed cell, 6 runs (spin-polarised, cell with vacuum): from 64 s (60 atoms, 8 k-points, 6 steps) to 15 min (160 atoms, 9 k-points, 7 steps) on 16 vCPUs, summing to 24 min.", "r²SCAN+U single point with band energies, 4 runs (spin-polarised): from 18 s (20 atoms, 48 k-points, bands at 1 k-point) to 12 min (100 atoms, 24 k-points, bands at 29 k-points, cell with vacuum) on 16 vCPUs (Intel Xeon), summing to 30 min.", "HSE06 single point with band energies (20 atoms, 48 k-points, bands at 7 k-points, spin-polarised): 1.9 min on 16 vCPUs (Intel Xeon).", "HSE06 single point, 3 runs (spin-polarised, cell with vacuum): from 4.5 min (60 atoms, 6 k-points) to 11 min (100 atoms, 4 k-points) on 16 vCPUs, summing to 20 min.", "Together these used 71 vCPU-hours.", "These runs were for 6 cuts of its faces together."]}}